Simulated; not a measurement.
{"step": "Sc(Me-amd)* → Sc(CH3NC(CH3)NCH2)* + H*", "abbreviations": {"Me-amd": "N,N'-dimethylacetamidinate, C4H9N2"}, "face": "Al₃Sc(111)", "about": "Part of a network of reactions for the thermal atomic layer deposition of Al3Sc on itself. The slab was cut from the crystal at rev-vdW-DF2's lattice (a = 4.094 Å), and is 7.3 Å thick, with its lowest 50% of atoms held and Al and Sc outermost. In rev-vdW-DF2 it had the lowest surface energy of 9 endings of 5 low-index faces that aren't polar, each in its smallest cell, at chemical potentials midway between those of the film's equilibria with its two neighbouring solids. In rev-vdW-DF2's tests of this slab with Cl, CO and an adatom, a finer k-mesh than the energies' moved an energy of adsorption by up to 0.03 eV (2.3%), a wider cell (where the site was the same) by 0.04 eV (2.8%), and more held layers by 0.11 eV (7.6%), where the percentages are of those energies' mean size.", "method": "Plane-wave PAW DFT in our DFT code. rev-vdW-DF2 made the structures and vibrations, from starts that learned potentials proposed, and r²SCAN+rVV10, optB88-vdW and RPBE are single points on those structures. optB88-vdW is close kin to rev-vdW-DF2, so their agreement shows little, and RPBE has no dispersion, so it binds large fragments too weakly. A star marks what is adsorbed. Each fragment is alone in its cell on a clean face, where a film that grows is crowded and rough. Energies are electronic, with no zero-point energy unless they say so. The slab is Al48Sc16, with its lowest 32 atoms held, in a cell of 1.16 nm² by 25 Å, with a dipole correction. Its k-mesh is 2×2 shifted for structures and 3×3 shifted for energies, which are extrapolated from a Gaussian smearing of 0.2 eV. Each energy had a search for lower electronic states. rev-vdW-DF2's also tested for a magnet, and the other methods have spin only where it found one. Wavenumbers are with the slab held still, so by the reduced mass the stretch of a bond to one of its atoms is too low, by up to about half where that atom is much the lighter. Reactants and products are each at their lowest found, and apart, from runs that aren't among those timed here. Atoms count as bonded within 1.22 times the sum of their covalent radii plus 0.1 Å, and hollows of different stacking aren't told apart.", "search": "The learned potential PET-MAD began 18 scans and 40 guesses with the bonds half made, and refined the lowest, which it also tried at 24 other places. Another learned potential climbed from 32 copies of the lowest tops. DFT tried 4 of the lowest paths, and a lower one may exist. Moves between sites and conformers are taken to be faster than the step. One calculator jumped between all these structures, which is the likely cause of any warning on its trajectory's energy.", "known_errors": ["Against 15 barriers of small molecules on Ru, Rh, Ir and NiAl, derived from measurements (three are those of functionals that match molecular beams, one of them RPBE), the mean absolute error was 0.41 eV (46% of the mean size) in rev-vdW-DF2, 0.50 (55%) in r²SCAN+rVV10, 0.35 (39%) in optB88-vdW and 0.16 (18%) in RPBE. On average rev-vdW-DF2 put the 7 from the gas 0.56 eV (77%) too low, the 5 splittings on the surface 0.29 eV (31%) too low and the 3 recombinations 0.28 eV (22%) too high. In rev-vdW-DF2, 29 differences between them of over 0.2 eV (0.87 on average) were 58% off, and 86% had the right sign. So rev-vdW-DF2 missed our pass mark (0.2 eV and 25%, with differences under 50% off and 85% right in sign). RPBE met it. Trends between faces are barely tested. No measured case had a halogen, a precursor or a large ligand, or was on Mo or a silicide.", "In all 26 whole reactions that were checked against tabulated enthalpies (of metal halides, carbonyls and RuO₄), all four methods put the way from the gaseous precursor to the film too far uphill, by a mean 1.6 to 1.9 eV a molecule (47% to 57% of the mean size). Their spread doesn't show this error, and how it's shared among the steps is unknown.", "A random 162 steps were searched again on PET-MAD alone, about three times as hard and from another seed. In rev-vdW-DF2 its top was over 0.1 eV lower (about 14% of a typical barrier) in 24, and that much higher in 11. Only 10 of the lower ones were converged saddles that lead to the products, and those were at most 0.5 eV lower.", "As a test of the program alone, VASP made r²SCAN+rVV10 single points on the same structures for 1099 steps of smaller fragments without spin. Its barriers differed from our DFT code's by a mean 0.004 eV (0.6% of their mean size), and by at most 0.03."], "outcome": "The top is a saddle that was converged on DFT's forces, with a negative curvature along its mode. DFT relaxations from its two sides gave the structures before and after it. Those could stop at 0.05 eV/Å, so either may be a shelf and no true minimum.", "top_above_the_reactants_eV": {"rev-vdW-DF2": 0.98, "r²SCAN+rVV10": 1.09, "optB88-vdW": 1.01, "RPBE": 1.22, "range": "0.24 eV, 22% of their mean size (0.11 eV without RPBE)"}, "reaction_energy_eV": {"rev-vdW-DF2": 0.07, "r²SCAN+rVV10": 0.07, "optB88-vdW": 0.08, "RPBE": 0.46, "range": "0.39 eV, 229% of their mean size (0.01 eV without RPBE)", "signs": "agree"}, "rates": {"about": "By transition-state theory, at kT/h over the highest in free energy of the top and the two sides, with no tunnelling, diffusion or count of equivalent paths. Where two fragments meet, a constant is per site, and is to be multiplied by both coverages. The adsorbate's atoms vibrate harmonically on a rigid slab, with imaginary modes and those under 50 cm⁻¹ raised to that, which understates the entropy of what is loosely bound.", "°C": [200, 300, 400], "forward": {"rev-vdW-DF2_zero_point_change_to_the_top_eV": -0.19, "rev-vdW-DF2_prefactor_over_the_top_at_300_°C_per_s": "7.1e+11", "log10_rate_constant_per_s": {"rev-vdW-DF2": [3.4, 4.9, 6.0], "r²SCAN+rVV10": [2.2, 3.9, 5.2], "optB88-vdW": [3.1, 4.7, 5.8], "RPBE": [0.9, 2.8, 4.2], "range": [2.5, 2.1, 1.8], "range_without_RPBE": [1.2, 1.0, 0.8]}}, "backward": {"rev-vdW-DF2_zero_point_change_to_the_top_eV": -0.04, "rev-vdW-DF2_prefactor_over_the_top_at_300_°C_per_s": "1.4e+13", "log10_rate_constant_per_s": {"rev-vdW-DF2": [3.8, 5.5, 6.6], "r²SCAN+rVV10": [2.6, 4.5, 5.8], "optB88-vdW": [3.6, 5.4, 6.6], "RPBE": [5.4, 6.8, 7.8], "range": [2.8, 2.3, 2.0], "range_without_RPBE": [1.2, 1.0, 0.8]}}}, "in_rev-vdW-DF2": {"apart": {"Sc(Me-amd)*": "Sc to 3 Al", "Sc(CH3NC(CH3)NCH2)*": "Sc to 3 Al and 1 Sc; C to 1 Al and 1 Sc; N to 1 Sc", "H*": "H to 2 Al and 1 Sc"}, "along_the_path": {"before": {"eV_against_the_top_on_the_structures_mesh": -0.99, "parting_C2–H5_Å": 1.11, "bonded": "Sc to 3 Al"}, "top": {"eV_against_the_top_on_the_structures_mesh": 0.0, "parting_C2–H5_Å": 1.81, "bonded": "Sc to 3 Al; C to 1 Sc; H to 1 Al and 1 Sc"}, "after": {"eV_against_the_top_on_the_structures_mesh": -0.26, "parting_C2–H5_Å": 2.74, "bonded": "Sc to 3 Al; C to 1 Sc; H to 2 Al and 1 Sc"}}, "at_the_top": {"bonds_to_the_slab_Å": {"Sc1–Al(s)": [2.79, 2.86, 2.9], "C2–Sc(s)": [2.58], "H5–Al(s)": [1.83], "H5–Sc(s)": [1.96]}, "own_bonds_Å": {"Sc1–N6": 2.13, "C2–N6": 1.39, "Sc1–C7": 2.46, "N6–C7": 1.35, "C7–C8": 1.5, "Sc1–N12": 2.1, "C7–N12": 1.35, "N12–C13": 1.45}, "bader_charge_e": 0.07, "bader_charges_e": {"Sc1": 1.5, "C2": 0.22, "N6": -1.25, "C7": 0.89, "C8": 0.01, "N12": -1.19, "C13": 0.35}, "work_function_eV": {"clean": 4.43, "with_it": 3.54}, "d_band_centre_of_the_bonded_atoms_when_clean_eV": 1.95, "largest_move_of_a_slab_atom_Å": 0.22, "wavenumbers_cm-1": "564i 37 55 67 83 105 116 159 180 184 223 277 290 323 351 366 511 544 568 577 689 777 895 933 993 1072 1080 1119 1148 1226 1284 1341 1356 1394 1409 1418 1424 1447 1451 1456 2891 2928 2939 2942 2976 3011 3033 3060", "structure_Å": "Sc1 0.00 0.00 2.12; C2 -2.96 1.36 2.57; H3 -2.74 2.43 2.44; H4 -3.91 1.18 3.09; H5 -3.59 0.33 1.21; N6 -1.85 0.63 2.97; C7 -1.93 -0.61 3.52; C8 -3.25 -1.24 3.85; H9 -3.89 -1.28 2.95; H10 -3.14 -2.26 4.24; H11 -3.78 -0.63 4.60; N12 -0.73 -1.20 3.69; C13 -0.62 -2.56 4.17; H14 -0.95 -2.65 5.22; H15 0.44 -2.87 4.13; H16 -1.20 -3.28 3.57; Al(s) 0.15 1.79 -0.11; Al(s) 1.69 -0.84 -0.07; Al(s) -1.28 -0.86 -0.21; Sc(s) -2.75 1.64 0.01; Al(s) -4.22 -0.83 -0.06"}}, "run_times": ["a search for a fragment's poses with the learned potential PET-MAD (80 atoms): 740 s on 16 vCPUs (Intel Xeon).", "a search for a step's saddles with the learned potential PET-MAD (80 atoms): 1,070 s on 16 vCPUs (AMD EPYC).", "rev-vdW-DF2 search for a saddle and its ends in our DFT code, with the learned potential PET-MAD choosing the steps, 2 runs (80 atoms): 661 to 759 s each on 16 vCPUs (AMD EPYC).", "rev-vdW-DF2 relaxation of a slab in our DFT code (64 atoms): 17 s on 16 vCPUs (AMD EPYC).", "rev-vdW-DF2 single point on a slab in our DFT code, with a search for lower electronic states, 3 runs (64 to 80 atoms): 14 to 250 s each on 16 vCPUs (AMD EPYC).", "r²SCAN+rVV10 single point on a slab in our DFT code, with a search for lower electronic states, 2 runs (64 to 80 atoms): 59 to 408 s each on 16 vCPUs (AMD EPYC, Intel Xeon).", "optB88-vdW single point on a slab in our DFT code, with a search for lower electronic states, 2 runs (64 to 80 atoms): 23 to 41 s each on 16 vCPUs (AMD EPYC).", "RPBE single point on a slab in our DFT code, with a search for lower electronic states, 2 runs (64 to 80 atoms): 12 to 37 s each on 16 vCPUs (AMD EPYC).", "searches for saddles and their ends with a learned potential, and not DFT (80 atoms): 18 s on one shared H100.", "rev-vdW-DF2 force constants of an adsorbate by finite differences in our DFT code, 3 runs (80 atoms): 361 to 531 s each on 16 vCPUs (AMD EPYC)."]}